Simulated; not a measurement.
{"formula": "Li4CaB10O16(OH)4", "space_group": "Pnc2", "property": "Bader charges", "method": {"name": "r²SCAN, with Bader's analysis of the density", "program": "our DFT code", "known_error": "In our tests on over 100 crystals, our DFT code's and VASP's mean charges of an element differed by 0.01 e in the median, and by about 0.3 e at most, in perchlorates, where our DFT code's match a calculation with all the electrons."}, "notes": ["Sites are numbered by element in the order of the structure's list, and are given only where an element's atoms differ by 0.05 e or more.", "A Bader charge is not an oxidation state: in a salt it's usually smaller, and in an alloy it also counts how the atoms share the space.", "Our own script averages the atoms' charges, and gives any maximum of the density on a bond between two like atoms of a non-metal or metalloid to those atoms.", "The remaining notes are on the crystal's structure and ground state.", "The gap in r²SCAN is typically 20 to 30% too narrow, by our tests."], "structure": {"cell": {"a": 8.284, "b": 8.793, "c": 9.335}, "sites": [["Li", "4c", 0.1767, 0.057, 0], ["Li", "4c", 0.3246, 0.5464, 0.1907], ["Ca", "2a", 0, 0, 0.372], ["H", "4c", 0.3194, 0.1211, 0.3649], ["H", "4c", 0.3147, 0.6475, 0.7686], ["B", "2a", 0, 0, 0.7206], ["B", "2b", 0.5, 0, 0.9676], ["B", "4c", 0.0714, 0.7484, 0.608], ["B", "4c", 0.1821, 0.225, 0.752], ["B", "4c", 0.3165, 0.7231, 0.4516], ["B", "4c", 0.4304, 0.2399, 0.0945], ["O", "4c", 0.0665, 0.1811, 0.1611], ["O", "4c", 0.0976, 0.5976, 0.1191], ["O", "4c", 0.1016, 0.0932, 0.8077], ["O", "4c", 0.1779, 0.6606, 0.5354], ["O", "4c", 0.2193, 0.1753, 0.3747], ["O", "4c", 0.2441, 0.6685, 0.8481], ["O", "4c", 0.3257, 0.1752, 0.6744], ["O", "4c", 0.3944, 0.0925, 0.0641], ["O", "4c", 0.399, 0.5996, 0.3815], ["O", "4c", 0.4277, 0.6935, 0.051]], "relaxed_in": "r²SCAN", "starting_structure": "a calculated one from the Materials Project"}, "values": {"mean_charges_e": {"Li": 0.91, "Ca": 1.68, "H": 0.58, "B": 2.43, "O": -1.6}, "charges_of_unlike_sites_e": {"O1": -1.64, "O2": -1.64, "O3": -1.65, "O4": -1.64, "O5": -1.4, "O6": -1.4, "O7": -1.65, "O8": -1.65, "O9": -1.65, "O10": -1.65}, "mean_basin_volumes_Å3": {"Li": 3.1, "Ca": 12.3, "H": 3.2, "B": 1.3, "O": 14.4}}, "ground_state": {"method": "r²SCAN", "program": "our DFT code", "energy_above_hull_meV_per_atom": 2, "magnetic_order": "none"}, "run_times": {"this_property": ["Our DFT code, r²SCAN single point with Bader charges (78 atoms, 54 k-points): 61 s on 16 vCPUs (AMD EPYC)."]}}